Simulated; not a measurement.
{"compound": "Al(C9H19N)(C3HF6O)3", "formula": "C18H22AlF18NO3", "g_per_mol": 669.3, "ligands_with_charges_guessed_from_their_bond_lengths": {"C9H19N": "CC1(C)CCCC(C)(C)N1, bound by 1 N in the start", "C3HF6O": "[O-]C(C(F)(F)F)C(F)(F)F, bound by 1 O in the start"}, "crystal": "This packing is hypothetical. The start is the measured structure of In(C9H19N)(C3HF6O)3 (at 223 K, Liliana A. Mîinea et al., 1999, doi:10.1021/ic990315j; COD 4322264), with its In replaced by Al. A real crystal of the compound, if there is one, may pack or join in another way, which would probably make it less volatile. As it's used here, it's in P2_1/c and is made of molecules, with 4 C18H22AlF18NO3 in a primitive cell.", "method": "Plane-wave PAW DFT in VASP 6.6.1, at 520 eV, without spin–orbit coupling. rev-vdW-DF2 relaxed the crystal, with its cell and in its starting symmetry unless a mode at Γ proved clearly unstable, and the free molecule. r²SCAN-D4, r²SCAN+rVV10 and, in all but the dearest crystals, PBE0-D4 are single points on those structures. The compound is taken to stay this crystal and to evaporate whole: melting, other crystal forms, the loss of a ligand and decomposition weren't calculated, so a value doesn't show that it can be sublimed. Each molecule is in a cube that keeps it over 9 Å from its images, with a dipole correction. The crystal's k-mesh is 2×1×1 for its energies, in a primitive cell of 11.0×14.3×17.7 Å, and repeats over at least 10.5 Å for its relaxation. PBE0's exact exchange is cut off at 7 Å in both phases. No larger or smaller molecule was tried in the vapour. Its vibrations weren't calculated, so it has no vapour pressure, and the crystal's stability is untested.", "known_errors": ["In a check against measurements, rev-vdW-DF2 met our marks for enthalpies and temperatures, but missed our mark for changes between like compounds. They're mostly halides, carbonyls, cyclopentadienyls and β-diketonates, with no amide or alkoxide. Some vibrations, single points and gases' shapes were redone after its first scores.", "On 69 measured crystals the enthalpy's mean error was 13% in rev-vdW-DF2, 13% in r²SCAN-D4, 19% in r²SCAN+rVV10 and 11% in PBE0-D4, with biases of +8%, +3%, +17% and +3%. Part of that is the measurements', as two of one compound differ by 13% on average, in the 39 that have several. In rev-vdW-DF2 the change between 92 like pairs was off by 14 kJ/mol (81% of its mean size), with the right sign in 40 of the 53 changes of 10 kJ/mol or more.", "On 29, the kelvins at which a measured pressure is reached were off by 8%, 12%, 8% and 12%, in that order of methods, and the pressures by a mean 1.0, 1.6, 1.0 and 1.7 powers of ten. For the 16 metal-organics, hypothetical packings included, log10 of the calculated pressure over the measured one averaged +1.2, +1.9, +0.1 and +2.4, and 9 M(acac)3's entropies of sublimation were 12 to 20% too high, which r²SCAN+rVV10's high enthalpies offset.", "Hypothetical packings were off by 24% in 25 enthalpies and 15% in 6 temperatures, in rev-vdW-DF2. The worst temperature, ZrBr4's, was off by -44%.", "A second DFT program, our DFT code, repeated 44 early crystals' static energies on the same structures. It differed by a mean 1.5% in r²SCAN+rVV10, but was always lower in rev-vdW-DF2: by 4 to 7% for compounds with carbon, and by up to 18% for halides.", "In small crystals, 680 eV (six tested) or finer grids (five) moved the static energies by 0.6% at most. Another 3 Å on the least vacuum and the mesh's least repeat (eleven) moved them by up to 0.3%, or 2% in SbI3. A larger cell for the vibrations moved six crystals' entropies by up to 1.6%, and their lowest optical modes by up to 7%, but in 39 whose first cell had forces of over 0.04 eV/Å it moved the entropy by up to 6%, and in 17 of those a low mode by 10 to 58%. ", "For a random 30 early molecules of over 35 atoms, a longer search of the gas's shapes, from another seed, gained at most 0.6 kJ/mol (0.3% of the static energy). "], "spin": {"net_unpaired_electrons": "0", "about": "No other spin of the crystal's own molecule was calculated."}, "sublimation": [{"change": "Al(C9H19N)(C3HF6O)3, crystal → Al(C9H19N)(C3HF6O)3, gas", "static_energy_kJ_per_mol": {"rev-vdW-DF2": 133.4, "r²SCAN-D4": 123.4, "r²SCAN+rVV10": 155.1, "PBE0-D4": 108.2, "range": "46.9 kJ/mol, 36% of their mean size"}, "enthalpy_at_298_K_kJ_per_mol_guessed_as_2RT_less": {"rev-vdW-DF2": 128.4, "r²SCAN-D4": 118.4, "r²SCAN+rVV10": 150.1, "PBE0-D4": 103.2, "range": "46.9 kJ/mol, 38% of their mean size"}}], "parts_of_the_first_static_energy_kJ_per_mol": {"parting_the_rigid_molecules_in_rev-vdW-DF2": 137.8, "their_relaxing_in_the_gas_in_rev-vdW-DF2": -4.4, "the_D4_term_of_r²SCAN-D4": 72.9, "the_D4_term_of_PBE0-D4": 110.6}, "in_rev-vdW-DF2": {"mean_bonds_Å": {"relaxed_crystal": {"Al–O": 1.746, "Al–N": 2.004}, "gas": {"Al–O": 1.742, "Al–N": 2.014}}, "crystal": {"density_g_per_cm3": 1.726, "short_contacts_between_molecules_Å": {"F···H": 2.27, "F···F": 2.88, "F···C": 3.27}, "space_group": "P2_1/c", "hall_symbol": "-P 2ybc", "cell_Å_and_degrees": [14.317, 10.996, 18.007, 90.0, 114.687, 90.0], "fractional_sites": "Al 0.2573 0.2002 0.5394; F 0.3695 0.4855 0.6625; F 0.3664 0.4047 0.7730; F 0.2691 0.5626 0.7151; F 0.1051 0.4305 0.7041; F 0.1917 0.2607 0.7478; F 0.0661 0.2697 0.6248; F 0.2421 0.4736 0.4723; F 0.0803 0.5046 0.4473; F 0.1327 0.5295 0.3495; F 0.9424 0.3193 0.3576; F 0.9904 0.3613 0.2590; F 0.0064 0.1760 0.3081; F 0.4844 0.2003 0.4316; F 0.5406 0.3876 0.4634; F 0.3760 0.3531 0.3915; F 0.5159 0.2615 0.6747; F 0.6203 0.3374 0.6254; F 0.5692 0.1470 0.6006; O 0.2652 0.2670 0.6296; O 0.1432 0.2556 0.4624; O 0.3648 0.2190 0.5183; N 0.2697 0.0188 0.5496; C 0.1899 0.9823 0.6498; C 0.3790 0.0236 0.6978; C 0.2256 0.0035 0.4022; C 0.0874 0.9649 0.4510; C 0.3067 0.4562 0.6999; C 0.1458 0.3340 0.6811; C 0.1429 0.4591 0.4143; C 0.0148 0.2959 0.3291; C 0.4618 0.3103 0.4546; C 0.5384 0.2617 0.6083; C 0.2334 0.7563 0.5574; C 0.3081 0.8252 0.6320; C 0.2319 0.8143 0.4801; C 0.2209 0.3707 0.6438; C 0.1248 0.3227 0.3929; C 0.4424 0.3019 0.5325; C 0.2845 0.9616 0.6323; C 0.2016 0.9494 0.4708; H 0.1628 0.0768 0.6380; H 0.2111 0.9636 0.7150; H 0.1259 0.9216 0.6144; H 0.4463 0.0154 0.6832; H 0.3984 0.9769 0.7564; H 0.3656 0.1199 0.7061; H 0.3087 0.0037 0.4184; H 0.1963 0.0966 0.3864; H 0.1878 0.9478 0.3469; H 0.0626 0.9076 0.4893; H 0.0425 0.9376 0.3870; H 0.0683 0.0601 0.4570; H 0.1556 0.7538 0.5559; H 0.2586 0.6611 0.5610; H 0.3868 0.8148 0.6358; H 0.3092 0.7860 0.6887; H 0.1780 0.7669 0.4247; H 0.3090 0.8059 0.4804; H 0.1745 0.4241 0.5883; H 0.1764 0.3003 0.3630; H 0.4248 0.3955 0.5456; H 0.3422 0.0114 0.5504"}, "gas": {"Al(C9H19N)(C3HF6O)3": {"search": "The learned potential OrbMol-v2 relaxed 40 shaken starts, with any groups turned, and no other isomer tried. DFT relaxed the shape that it has in the crystal's start, and the potential's lowest. They ended within 0.3 kJ/mol.", "ligand_atoms_at_bonding_distance": "Al has 1 N and 3 O", "dipole_D": 8.32, "structure_Å": "Al 0.325 0.331 0.348; F 0.170 -2.932 -1.175; F 2.334 -3.288 -1.122; F 1.292 -3.130 -3.051; F 3.011 -1.106 -3.700; F 3.967 -1.080 -1.721; F 2.927 0.705 -2.459; F -1.376 0.359 -3.443; F -3.413 0.365 -2.616; F -1.841 -0.842 -1.670; F -1.658 3.863 -1.068; F -0.862 3.078 -2.954; F -3.031 3.079 -2.595; F -3.076 -0.586 3.065; F -3.860 -2.239 1.846; F -3.462 -0.287 0.927; F -1.702 -3.722 2.625; F -0.763 -2.055 3.709; F 0.278 -2.989 2.022; O 1.508 -0.644 -0.474; O -0.427 1.336 -0.867; O -0.773 -0.471 1.434; N 1.207 1.351 1.844; C 3.606 1.365 1.008; C 2.707 -0.526 2.396; C -0.744 2.837 2.055; C 1.253 3.642 0.758; C 1.354 -2.628 -1.789; C 2.881 -0.661 -2.422; C -2.099 0.355 -2.291; C -1.816 2.886 -2.013; C -3.001 -1.188 1.849; C -0.947 -2.602 2.476; C 2.826 3.183 3.490; C 3.101 1.684 3.469; C 1.336 3.417 3.283; C 1.550 -1.098 -1.780; C -1.714 1.504 -1.333; C -1.563 -1.601 1.475; C 2.674 0.990 2.163; C 0.788 2.829 1.970; H 3.209 1.028 0.043; H 4.571 0.859 1.162; H 3.804 2.442 0.952; H 3.708 -0.804 2.759; H 2.513 -1.096 1.478; H 1.979 -0.828 3.168; H -1.103 2.193 2.875; H -1.213 2.510 1.120; H -1.086 3.863 2.253; H 2.332 3.840 0.772; H 0.738 4.614 0.771; H 0.997 3.147 -0.188; H 3.418 3.703 2.719; H 3.141 3.608 4.456; H 2.564 1.211 4.313; H 4.172 1.472 3.621; H 1.094 4.493 3.291; H 0.784 2.965 4.129; H 0.756 -0.680 -2.431; H -2.489 1.495 -0.538; H -1.638 -2.141 0.511; H 0.682 0.892 2.609"}}}, "run_times": ["r²SCAN single point on a molecule, to choose its spin, in VASP (63 atoms): 151 s on 16 vCPUs (AMD EPYC).", "rev-vdW-DF2 relaxation of a crystal and its cell in VASP (252 atoms): 1,580 s on 32 vCPUs (AMD EPYC).", "single points on a crystal, up to r²SCAN+rVV10, in VASP (252 atoms): 1,325 s on 32 vCPUs (AMD EPYC).", "single points on a crystal, up to PBE0, in VASP (252 atoms): 6,943 s on 32 vCPUs (Intel Xeon).", "rev-vdW-DF2 single point on a molecule in its crystal's shape, in VASP (63 atoms): 326 s on 16 vCPUs (AMD EPYC).", "a search of a molecule's shapes, with the learned potential OrbMol-v2 (63 atoms): 242 s on 8 vCPUs (Intel Xeon).", "rev-vdW-DF2 relaxation of a molecule in VASP, 2 runs (63 atoms): 992 to 2,136 s each on 16 vCPUs (AMD EPYC).", "single points on a molecule, up to r²SCAN+rVV10, in VASP (63 atoms): 769 s on 16 vCPUs (AMD EPYC).", "single points on a molecule, up to PBE0, in VASP (63 atoms): 1,700 s on 16 vCPUs (AMD EPYC)."]}